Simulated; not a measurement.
{"formula": "FePdPt4P", "space_group": "P4/mmm", "property": "relaxed structure and formation energy", "method": {"name": "r²SCAN", "program": "our DFT code", "known_error": "On magnetic metals in our tests, it missed measured formation enthalpies by 0.08 eV per atom and volumes by 2% on average. Its competing phases and elements may have used any of our builds. Put on one zero, their energies agreed within 0.13 meV per atom in nine of ten, but about one magnetic run in fifty ended in another state."}, "notes": ["A learned potential took the relaxation's first steps, and DFT finished it. No distortion of lower symmetry was looked for, except any that an order of spins or orbitals brings, so the crystal may be unstable against one.", "The values with spin–orbit coupling rest on a further run, with no atom moved and the spins started along c. All the others leave it out. In our tests on six compounds, our DFT code and VASP differed by 0.01 eV per atom on average in the coupling's effect on the formation energy.", "The hull is built from a list of measured and predicted phases of these elements, in the same method. Most of those were relaxed by a learned potential and then loosely by DFT, which in a few left the potential's cell as it was.", "In our tests the cohesive energies of 22 transition metals missed by 0.4 eV per atom on average, and a compound carries its elements' errors in proportion.", "The states at the Fermi level are averaged over about 0.1 eV.", "Our list of phases has no other structure of this formula, so none was compared.", "r²SCAN puts the magnetic metals Cr, Fe and Co too low in energy beside many of their compounds, so one that has been made can seem unstable, most of all where that element is among its competing phases. In our tests, the formation energies of CoSb, Co₂P, Zr₂Co, HfCo₂, FeGe, FeSi and Cr₃Si lay about 0.1 to 0.2 eV per atom above measured ones, but those of Pt's alloys with Cr or Fe (CrPt₃, FePt, FePt₃ and Fe₃Pt) lay about as far below.", "r²SCAN can give a metal moments that are too large, or that the real one lacks, and can choose the wrong order."], "structure": {"cell": {"a": 3.913, "c": 6.796}, "sites": [["Fe", "1a", 0, 0, 0], ["Pd", "1c", 0.5, 0.5, 0], ["Pt", "4i", 0, 0.5, 0.2868], ["P", "1d", 0.5, 0.5, 0.5]], "relaxed_in": "r²SCAN", "before_relaxation": {"source": "a calculated one from the Open Quantum Materials Database", "space_group": "P4/mmm", "cell": {"a": 3.929, "c": 6.893}, "sites": [["Fe", "1a", 0, 0, 0], ["Pd", "1c", 0.5, 0.5, 0], ["Pt", "4i", 0, 0.5, 0.2874], ["P", "1d", 0.5, 0.5, 0.5]]}}, "values": {"formation_energy_eV_per_atom": -0.403, "energy_above_hull_meV_per_atom": 8, "cohesive_energy_eV_per_atom": 5.38, "band_gap_eV": 0.0, "states_at_fermi_level_per_eV_per_atom": 0.24, "unenhanced_sommerfeld_coefficient_mJ_per_K2_per_mol_of_atoms": 0.57, "density_g_per_cm3": 15.54, "volume_Å3_per_atom": 14.87, "magnetic_order": "antiferromagnetic", "kind_of_order_is_decided_in_this_method": true, "net_moment_μB_per_formula_unit": 0.0, "formation_energy_with_spin_orbit_eV_per_atom": -0.373, "band_gap_with_spin_orbit_eV": 0.0, "states_at_fermi_level_with_spin_orbit_per_eV_per_atom": 0.26, "dimensions_of_bonding": 3, "is_polar": false, "nearest_neighbours_Å": {"Pt–P": 2.43, "Fe–Pt": 2.76, "Pd–Pt": 2.76}, "neighbours": {"Fe": "8 Pt at 2.76 Å and 4 Pd at 2.77 Å [cuboctahedron]", "Pd": "8 Pt at 2.76 Å and 4 Fe at 2.77 Å [cuboctahedron]", "Pt": "2 P at 2.43 Å (107° apart), 2 Fe at 2.76 Å, 2 Pd at 2.76 Å and 5 Pt (4 at 2.77 and 1 at 2.90 Å)", "P": "8 Pt at 2.43 Å [PPt₈ cube]"}, "shortest_distances_of_other_pairs_Å": {"Fe–Fe": 3.91, "Pd–Pd": 3.91}, "lowest_mixture_of_other_formulas": [{"formula": "FePt5P", "space_group": "P4/mmm", "share_of_atoms": 0.667, "formation_energy_eV_per_atom": -0.403, "structure_is_from": "OQMD"}, {"formula": "Pd3P", "space_group": "Pnma", "share_of_atoms": 0.191, "formation_energy_eV_per_atom": -0.509, "structure_is_from": "the Materials Project"}, {"formula": "FePt3", "space_group": "Pm-3m", "share_of_atoms": 0.095, "formation_energy_eV_per_atom": -0.297, "structure_is_from": "the Materials Project"}, {"formula": "FePt", "space_group": "P4/mmm", "share_of_atoms": 0.048, "formation_energy_eV_per_atom": -0.341, "structure_is_from": "the Materials Project"}], "energy_above_that_mixture_meV_per_atom": 8}, "notes_on_the_results": {"notes": ["The formation energy is relative to ferromagnetic bcc Fe, fcc Pd (ferromagnetic in r²SCAN, unlike the real metal; the moments lower that metal by about 10 meV per Pd atom), fcc Pt and black P (measured enthalpies usually start from red P or else from white P, which lies higher).", "Its electrons could fill whole bands, but these overlap the next by at least 1.02 eV."]}, "run_times": {"relaxation_and_ground_state": ["The learned potential PET-OMat, first guess at the structure, which DFT may not use (7 atoms): 11 s on 4 vCPUs (AMD EPYC).", "Our DFT code, r²SCAN single point, 12 runs: from 7 s (7 atoms, 294 k-points, light settings) to 33 s (14 atoms, 150 k-points, spin-polarised, light settings) on 4 vCPUs, summing to 3.4 min.", "Our DFT code, r²SCAN single point, 2 runs (14 atoms, spin-polarised): 14 s (192 k-points, light settings) and 30 s (480 k-points) on 16 vCPUs (AMD EPYC).", "Our DFT code, r²SCAN relaxation, 2 runs (spin-polarised, 5 steps): 10 s (7 atoms, 384 k-points) and 23 s (14 atoms, 192 k-points) on 16 vCPUs (AMD EPYC).", "Our DFT code, r²SCAN single point with band energies (14 atoms, 480 k-points, bands at 197 k-points, spin-polarised): 48 s on 16 vCPUs (AMD EPYC).", "Our DFT code, r²SCAN single point with density of states (14 atoms, 96 k-points, 768-point k-mesh for the density of states, spin-polarised): 25 s on 16 vCPUs (AMD EPYC).", "Our DFT code, r²SCAN+SOC single point with density of states (14 atoms, 96 k-points, 768-point k-mesh for the density of states): 84 s on 16 vCPUs (AMD EPYC).", "Together these used 77 vCPU-minutes."]}}